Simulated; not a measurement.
{"formula": "Mn3GaVSe8", "space_group": "R3m", "property": "relaxed structure and formation energy", "method": {"name": "r²SCAN", "program": "dft", "known_error": "On magnetic metals in our tests, it missed measured formation enthalpies by 0.08 eV per atom and volumes by 2% on average. Its competing phases and elements may have used any of our builds. Put on one zero, their energies agreed within 0.13 meV per atom in nine of ten, but about one magnetic run in fifty ended in another state."}, "notes": ["A learned potential took the relaxation's first steps, and DFT finished it. No distortion of lower symmetry was looked for, except any that an order of spins or orbitals brings, so the crystal may be unstable against one.", "The hull is built from a list of measured and predicted phases of these elements, in the same method. Most of those were relaxed by a learned potential and then loosely by DFT, which in a few left the potential's cell as it was.", "In our tests the cohesive energies of 22 transition metals missed by 0.4 eV per atom on average, and a compound carries its elements' errors in proportion.", "The states at the Fermi level are averaged over about 0.1 eV.", "A label such as Se1 counts that element's sites, in the structure's order.", "Our list of phases has no other structure of this formula, so none was compared.", "Without a U, r²SCAN can turn an insulating sulfide or selenide with moments into a metal, as r²SCAN did GaV₄S₈ in our tests, though most such metals had no gap in HSE06 either.", "r²SCAN can give a metal moments that are too large, or that the real one lacks, and can choose the wrong order."], "caution": "Some of these results are doubtful; see the notes after them.", "structure": {"cell": {"a": 7.429, "c": 18.204}, "sites": [["Mn", "9b", 0.157, 0.843, 0], ["Ga", "3a", 0, 0, 0.5405], ["V", "3a", 0, 0, 0.156], ["Se", "3a", 0, 0, 0.4062], ["Se", "3a", 0, 0, 0.9204], ["Se", "9b", 0.1553, 0.8447, 0.2512], ["Se", "9b", 0.1744, 0.8256, 0.7457]], "relaxed_in": "r²SCAN", "before_relaxation": {"source": "a calculated one, made by putting other elements into a structure from the Materials Project or the Crystallography Open Database and relaxing it with the learned potential PET-OMat", "space_group": "R3m", "cell": {"a": 7.281, "c": 17.197}, "sites": [["Mn", "9b", 0.1515, 0.8485, 0], ["Ga", "3a", 0, 0, 0.5422], ["V", "3a", 0, 0, 0.1289], ["Se", "3a", 0, 0, 0.4003], ["Se", "3a", 0, 0, 0.9129], ["Se", "9b", 0.1461, 0.8539, 0.2465], ["Se", "9b", 0.1607, 0.8393, 0.7393]]}}, "values": {"formation_energy_eV_per_atom": -0.752, "energy_above_hull_meV_per_atom": 39, "cohesive_energy_eV_per_atom": 3.63, "band_gap_eV": 0.0, "states_at_fermi_level_per_eV_per_atom": 0.4, "unenhanced_sommerfeld_coefficient_mJ_per_K2_per_mol_of_atoms": 0.94, "density_g_per_cm3": 5.25, "volume_Å3_per_atom": 22.31, "magnetic_order": "antiferromagnetic", "kind_of_order_is_decided_in_this_method": true, "net_moment_μB_per_formula_unit": 0.0, "dimensions_of_bonding": 3, "is_polar": true, "nearest_neighbours_Å": {"Ga–Se": 2.43, "V–Se": 2.48, "Mn–Se": 2.49}, "neighbours": {"Mn": "6 Se (3 at 2.49, 2 at 2.62 and 1 at 2.63 Å) [MnSe₆ octahedron, angles 83 to 94°]", "Ga": "4 Se (3 at 2.43 and 1 at 2.44 Å) [GaSe₄ tetrahedron]", "V": "6 Se (3 at 2.48 and 3 at 2.65 Å) [VSe₆ octahedron, angles 82 to 93°]", "Se1": "1 Ga at 2.44 Å and 3 Mn at 2.63 Å", "Se2": "3 Mn at 2.49 Å", "Se3": "1 Ga at 2.43 Å, 2 Mn at 2.62 Å and 1 V at 2.65 Å", "Se4": "1 V at 2.48 Å and 2 Mn at 2.49 Å"}, "shortest_distances_of_other_pairs_Å": {"Mn–V": 3.48, "Mn–Mn": 3.5}, "lowest_mixture_of_other_formulas": [{"formula": "MnSe2", "space_group": "P-3m1", "share_of_atoms": 0.439, "formation_energy_eV_per_atom": -0.675, "structure_is_from": "our own calculations"}, {"formula": "MnGa2Se4", "space_group": "I-4", "share_of_atoms": 0.269, "formation_energy_eV_per_atom": -0.787, "structure_is_from": "the Materials Project"}, {"formula": "V5Se8", "space_group": "C2/m", "share_of_atoms": 0.2, "formation_energy_eV_per_atom": -0.98, "structure_is_from": "the Materials Project"}, {"formula": "MnSe", "space_group": "F-43m", "share_of_atoms": 0.092, "formation_energy_eV_per_atom": -0.94, "structure_is_from": "the Materials Project"}], "energy_above_that_mixture_meV_per_atom": 39}, "notes_on_the_results": {"notes": ["The crystal's relaxation moved far from the starting structure.", "Through its 6 Se, Mn shares edges with 4 Mn and 2 V, and corners with 3 Ga. Through its 4 Se, Ga shares corners with 9 Mn and 3 V. Through its 6 Se, V shares edges with 6 Mn, and corners with 3 Ga.", "The formation energy is relative to antiferromagnetic δ-Mn (lower in r²SCAN than its usual form), α-Ga, bcc V and trigonal Se.", "The MnSe₂ in the mixture lies 47 meV per atom below a measured form, which is in space group Pa-3 (COD 1010097).", "The MnSe in the mixture lies 40 meV per atom below its usual form, which is in space group Fm-3m (COD 1541251)."]}, "run_times": {"relaxation_and_ground_state": ["The learned potential PET-OMat, first guess at the structure, which DFT may not use (13 atoms): 7 s on 4 vCPUs (AMD EPYC).", "r²SCAN single point, 15 runs (spin-polarised): from 21 s (13 atoms, 5×5×5 k-mesh, light settings) to 2.1 min (26 atoms, 64 k-points, light settings) on 4 vCPUs, summing to 13 min.", "r²SCAN single point (26 atoms, 64 k-points, spin-polarised, light settings): 4 s on one H100 GPU.", "r²SCAN single point, 3 runs (spin-polarised): from 30 s (26 atoms, 64 k-points, light settings) to 3.2 min (26 atoms, 200 k-points) on 16 vCPUs, summing to 4.2 min.", "r²SCAN relaxation (13 atoms, 175 k-points, spin-polarised, 9 steps): 19 min on 4 vCPUs (Intel Xeon 6975P-C).", "r²SCAN single point, 5 runs (13 atoms, spin-polarised): from 46 s (5×5×5 k-mesh, light settings) to 24 min (400 k-points) on 4 vCPUs, summing to 28 min.", "r²SCAN single point (13 atoms, 7×7×7 k-mesh, spin-polarised): 88 s on 16 vCPUs (Intel Xeon).", "r²SCAN relaxation, 2 runs (spin-polarised): 6 s (26 atoms, 108 k-points, 7 steps) and 7 s (13 atoms, 175 k-points, 8 steps) on one H100 GPU.", "r²SCAN relaxation, 2 runs (13 atoms, spin-polarised): 54 s (5×5×5 k-mesh, 7 steps) and 96 s (7×7×7 k-mesh, 4 steps) on 16 vCPUs (AMD EPYC).", "r²SCAN relaxation (13 atoms, 5×5×5 k-mesh, spin-polarised, 9 steps): 7.3 min on 4 vCPUs (Intel Xeon 6975P-C).", "r²SCAN single point with band energies (26 atoms, 200 k-points, bands at 48 k-points, spin-polarised): 2.0 min on 16 vCPUs (AMD EPYC).", "Together these used 7.2 vCPU-hours and 17 s of an H100."]}}